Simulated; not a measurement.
{"formula": "TiCu3Zn", "space_group": "Cmcm", "property": "plasma frequency and Fermi velocity", "method": {"name": "r²SCAN", "program": "The DFT code and BoltzTraP2 26.3.1", "known_error": "In our tests on 28 metals, its plasma frequencies missed the measured ones by 13% in the median and were mostly too high, most of all in the magnets Fe and FeSn, at 1.7 and 2.6 times the measured."}, "notes": ["BoltzTraP2 interpolated the bands from 285 irreducible k-points. The sums over the Fermi surface are at 300 K, without spin–orbit coupling. The plasma frequency is Drude's, unscreened. All electrons are taken to have one mean free path λ, which isn't calculated. Correlations that make electrons heavier are left out."], "values": {"plasma_frequency_eV": 3.55, "rms_fermi_velocity_1e5_m_per_s": 4.73, "resistivity_times_mean_free_path_1e-16_ohm_m2": 19.5, "lowest_plasma_frequency_eV": 2.44, "highest_plasma_frequency_eV": 4.42, "resistivity_times_mean_free_path_along_best_axis_1e-16_ohm_m2": 13.7, "resistivity_times_mean_free_path_along_worst_axis_1e-16_ohm_m2": 38.8}, "structure": {"cell": {"a": 4.294, "b": 13.828, "c": 4.298}, "sites": [["Ti", "4c", 0, 0.1467, 0.25], ["Cu", "4c", 0, 0.5438, 0.25], ["Cu", "4c", 0, 0.751, 0.25], ["Cu", "4c", 0, 0.9524, 0.25], ["Zn", "4c", 0, 0.3519, 0.25]], "relaxed_in": "r²SCAN", "starting_structure": "a calculated one from the Alexandria database"}, "ground_state": {"method": "r²SCAN", "program": "dft", "energy_above_hull_meV_per_atom": 22, "magnetic_order": "none"}, "notes_on_the_results": {"notes": ["The plasma frequency is 4.42 eV along a, 3.52 along c and 2.44 along b, with a root mean square of 3.55. On their own k-mesh, these sums have 0.28 states per eV and atom at the Fermi level.", "The resistivity times λ is 13.7 × 10⁻¹⁶ Ω m² along a, 18.3 along c and 38.8 along b, with a harmonic mean of 19.5."]}, "run_times": {"this_property": ["r²SCAN single point with band energies (10 atoms, 324 k-points, bands at 116 k-points): 22 s on 4 vCPUs (AMD EPYC).", "r²SCAN single point with band energies, 2 runs (10 atoms, 324 k-points): 15 s (bands at 285 k-points) and 18 s (bands at 320 k-points) on 16 vCPUs (AMD EPYC).", "BoltzTraP2, band interpolation and Boltzmann transport, 2 runs (10 atoms, 6 bands): 4 s (116 irreducible k-points) and 5 s (285 irreducible k-points) on 4 vCPUs (AMD EPYC).", "Together these used 11 vCPU-minutes."]}}